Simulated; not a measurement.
{"formula": "BaBe2(BO3)2", "space_group": "Fddd", "property": "effective masses", "method": {"name": "r²SCAN without spin–orbit coupling or phonons, as the bare bands' conductivity masses, averaged over each edge's carriers at 300 K", "program": "The DFT code and BoltzTraP2 26.3.1", "known_error": "In our tests against HSE06 with spin–orbit coupling, r²SCAN's mean masses were 8% off for the electrons of 12 semiconductors and 13% off for the holes of nine, which were mostly too light."}, "notes": ["A carrier's mass is the harmonic mean over directions.", "The distance to the next band is the least at one k-point, among the states within 0.1 eV of the edge.", "Coordinates of k are in the reciprocal axes of the conventional cell.", "The remaining notes are on the crystal's structure and ground state.", "The gap in r²SCAN is typically 20 to 30% too narrow, by our tests."], "values": {"electron_mass_mₑ": 0.52, "electron_masses_by_direction_mₑ": {"along a": 0.39, "along c": 0.6, "along b": 0.66}, "electron_density_of_states_mass_mₑ": 0.53, "effective_density_of_conduction_states_at_300_K_per_cm3": 9.8e+18, "conduction_bottom_at": "Γ", "distance_to_the_next_conduction_band_eV": 0.02, "hole_mass_mₑ": 2.4, "hole_masses_by_direction_mₑ": {"along c": 1.6, "along b": 2.4, "along a": 5.0}, "hole_density_of_states_mass_mₑ": 3.7, "effective_density_of_valence_states_at_300_K_per_cm3": 1.8e+20, "valence_top_at": "near k = (0, 0.8, 0)", "distance_to_the_next_valence_band_eV": 0.0}, "structure": {"origin_choice": 2, "cell": {"a": 6.289, "b": 11.735, "c": 12.999}, "sites": [["Ba", "8a", 0.125, 0.125, 0.125], ["Be", "16g", 0.125, 0.125, 0.5326], ["B", "16f", 0.125, 0.4102, 0.125], ["O", "16f", 0.125, 0.5273, 0.125], ["O", "32h", 0.0819, 0.3521, 0.0361]], "relaxed_in": "r²SCAN", "starting_structure": "a measured one from the Crystallography Open Database"}, "ground_state": {"method": "r²SCAN", "program": "dft", "energy_above_hull_meV_per_atom": 0, "magnetic_order": "none"}, "run_times": {"this_property": ["r²SCAN single point with band energies, 6 runs (22 atoms, 45 k-points): from 7 s (bands at 51 k-points) to 23 s (bands at 320 k-points) on 16 vCPUs (AMD EPYC), summing to 83 s.", "BoltzTraP2, band interpolation and Boltzmann transport (22 atoms, 5 bands, 643 irreducible k-points): 25 s on 4 vCPUs (AMD EPYC).", "Together these used 24 vCPU-minutes."]}}